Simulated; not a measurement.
{"formula": "KBiHg2F8", "space_group": "Pmmm", "property": "effective masses", "method": {"name": "r²SCAN without spin–orbit coupling or phonons, as the bare bands' conductivity masses, averaged over each edge's carriers at 300 K", "program": "The DFT code and BoltzTraP2 26.3.1", "known_error": "We have no test on bands as narrow as its holes', whose masses depend strongly on the functional, and whose real carriers often hop as small polarons, while in our tests the electrons' masses of 12 semiconductors were 8% off HSE06's."}, "notes": ["A carrier's mass is the harmonic mean over directions.", "The distance to the next band is the least at one k-point, among the states within 0.1 eV of the edge.", "Spin–orbit coupling on its heavy atoms can change the masses markedly.", "Values are capped at 50 mₑ. A heavier mass is only rough, and the interpolation's noise can make it far too light.", "Coordinates of k are in the reciprocal axes of the conventional cell."], "caution": "The crystal's structure or ground state is in some doubt; see the notes after the results.", "values": {"electron_mass_mₑ": 1.0, "electron_masses_by_direction_mₑ": {"along a": 0.74, "along c": 0.75, "along b": 4.5}, "electron_density_of_states_mass_mₑ": 1.2, "effective_density_of_conduction_states_at_300_K_per_cm3": 3.4e+19, "conduction_bottom_at": "zone-boundary point k = (0, 0.5, 0)", "distance_to_the_next_conduction_band_eV": 1.23, "hole_mass_mₑ": 3.6, "hole_masses_by_direction_mₑ": {"along b": 1.6, "along a": 5.5, "along c": "over 50"}, "hole_density_of_states_mass_mₑ": 6.1, "effective_density_of_valence_states_at_300_K_per_cm3": 3.7e+20, "valence_top_at": "zone-boundary point k = (0.5, 0.5, 0)", "distance_to_the_next_valence_band_eV": 0.24}, "structure": {"cell": {"a": 4.045, "b": 5.711, "c": 7.934}, "sites": [["K", "1a", 0, 0, 0], ["Bi", "1c", 0, 0, 0.5], ["Hg", "2t", 0.5, 0.5, 0.2373], ["F", "2o", 0.5, 0.271, 0], ["F", "2p", 0.5, 0.2366, 0.5], ["F", "4u", 0, 0.2612, 0.2769]], "relaxed_in": "r²SCAN", "starting_structure": "a calculated one from the Alexandria database"}, "ground_state": {"method": "r²SCAN", "program": "dft", "energy_above_hull_meV_per_atom": 36, "magnetic_order": "none"}, "notes_on_the_results": {"notes": ["Holes, whose edge lies at the zone-boundary point k = (0.5, 0.5, 0): 1.56 mₑ along b, 5.46 along a and over 1400 along c, with a harmonic mean of 3.63. Their density-of-states mass, with all bands and valleys, is 6.06 mₑ. At the edge's own wavevector, the next band lies 0.36 eV lower. Among the states within 0.1 eV of the edge, that vertical distance falls to about 0.24 eV.", "The remaining notes are on the crystal's structure and ground state.", "Spin–orbit coupling narrows the gap in r²SCAN little, if at all. In our tests on such compounds of Pb, Bi or Po, that gap was typically 20 to 30% narrower than HSE06's, which may itself be too wide."]}, "run_times": {"this_property": ["r²SCAN single point with band energies (12 atoms, 48 k-points, bands at 60 k-points): 11 s on 4 vCPUs (Intel Xeon).", "r²SCAN single point with band energies, 4 runs (12 atoms, 48 k-points): from 10 s (bands at 253 k-points) to 15 s (bands at 289 k-points) on 16 vCPUs (Intel Xeon), summing to 51 s.", "BoltzTraP2, band interpolation and Boltzmann transport (12 atoms, 4 bands, 562 irreducible k-points): 6 s on 4 vCPUs (AMD EPYC).", "Together these used 15 vCPU-minutes."]}}